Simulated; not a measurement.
{"film": "amorphous Ga–Zn oxide (Ga:Zn = 1:5)", "defect": "one Cl in place of an O", "method": "Plane-wave PAW DFT in our DFT code, at the one k-point (¼, ¼, ¼) and at the film's own fixed lattice. r²SCAN found the structures, with the middle of a smooth cutoff at 330 eV in the searches and then at 540 eV. HSE06, DD-PBE0 and HISS are single points at those structures, at 510 eV. DD-PBE0 has 1/ε∞ = 0.288 of exact exchange, by the film's calculated ε∞, and HISS is a double range-separated hybrid. An even number of electrons was relaxed without spin, and then tested for a lower magnetic state in r²SCAN, but not in the hybrids. \"HSE06, relaxed\" is no single point, but has each structure converged again in HSE06. At each charge DFT relaxed starting structures about the site. Where a first round of those gave a form of the wanted sort, with an even number of electrons, a learned potential proposed more. The lowest form of that sort was taken, which needn't be the lowest in the cell. Where hops were searched, it then settled, step by step, into any lower minimum that it reaches with its charge kept, either over less than 0.2 eV or, if that minimum is no hop away, by a way no higher than its lowest hop. The film wasn't annealed about it. At +1 it's the ion Cl⁻ at the chosen O's site, or within 2.5 Å of it. At −1, r²SCAN searched for a form that traps two further electrons on metals, of which one lies within 4.2 Å of that site or of the ion. Where there is none, or the level (+1/−1) lies over the conduction edge, it's a shallow donor as far as this search shows, and any such trap is at most metastable. Its starts had the ion at or beside its site, so that form and level are for an ion that has had no time to diffuse away. Parting into a neutral vacancy and a distant ion is often lower, and is estimated apart, where both were calculated. That adds the vacancy's formation energy to that of the added ion that is its cell's lowest in r²SCAN, with no interaction or barrier. Charge 0 wasn't searched, since all three traps of one electron that we tested gave it to the band in a larger cell. A hop moves the defect by over 1.5 Å, or changes which anions are bonded to each other. It keeps its charge all the way, and in r²SCAN has a barrier back of at least 0.15 eV. Ways on which the charge leaves for a band weren't aimed at, and don't count. A move of under 2.5 Å counts only if the ion both loses a metal and gains one. Changing places with an O was hardly searched. A hop may only cross the void that it's in, and leaving that can take several times as much, so the lowest doesn't show how mobile it is. Its hops were aimed at places between the film's atoms. Most leave its own site vacant, though an O may move in. Those by way of a second vacancy, which may be far lower, weren't searched. A hop's barrier is r²SCAN's highest saddle over the start, with no zero-point energy or correction for images. Where it has several, those within 0.1 eV of that one were tested too, and some lower ones, as where its prefactor is large. Its rate adds the waiting time over any of them that lengthens the wait by a quarter or more in some method. An untested one may still be the slowest. A rate is along that one way, and counts no time in any minimum but the start. A hop's end may fall further. A single hop may be undone, so these aren't the activation energies of diffusion. Rates are from harmonic transition-state theory with quantum modes and no thermal expansion, times Skodje and Truhlar's tunnelling factor for a parabolic barrier. A prefactor is one saddle's rate divided by exp(−barrier/kT), so it includes the zero-point energy, which the barrier leaves out. Every method's rate has r²SCAN's prefactor, in which any other mode within 15 cm⁻¹ of zero counts as 15. A hop is a site's lowest of its sort in r²SCAN, even where the defect would sooner ionise. A site has no value where none of that sort was converged, and may have none where its search suggests a lower one, so those that have one needn't be typical. Nor has it one in a method in which the hop is shallow, with a filled level at its start or a counted saddle over the conduction edge or within 0.3 eV of it. Of a site's hops that end with the same sort of bonds among anions, only the lowest counts, and none does where a lower way was left unjoined. Two sites that lead to one form and hop count once. Each quantity is over the sites that have it in all the methods shown, if there are at least four, and a method that lacks over a fifth of its sites isn't shown. Any groups are by the metals about the defect's anion at the start.", "film's_making": "The film is modelled by 7 cubic, periodic and stoichiometric cells of 150 atoms, with no surface and no hydrogen of their own. A learned potential cooled each from a melt, at 30 K/ps from 1,900 to 700 K, at no pressure. Most compositions were cooled more slowly, but those like this one then tend to crystallise. 1 more of this film's cells was dropped for beginning to crystallise. r²SCAN relaxed the cells to zero pressure, though a cube keeps a shear stress of about 1 GPa, and aged them: it put a vacancy (neutral, and +2) or a proton at each O, or a hydride beside each metal atom, relaxed, undid that and relaxed again, and kept any form that was over 0.04 eV lower with no O–O or metal–metal bond. A wider search can still find lower ones. A sputtered or ALD film isn't made so, and its structure may differ.", "known_errors": {"hops": "At 14 sites of seven such defects in two compositions, r²SCAN's search was repeated with about twice the starts and paths. Two, of F and Cl in an O's place, found lower starts and hadn't ended. Of the others' 14 lowest barriers, eight stayed within 0.05 eV, and six fell, by 3 to 23%, so a lower hop is often missed. Converged again in cells four times as large, in r²SCAN at the lower cutoff, 13 barriers moved by 0.06 eV (root mean square; 4% of their mean), and one of them by about 20%. Another, which moves 26 atoms, didn't converge there. At the same structures, 94 r²SCAN barriers, none of them O₂'s, differed in VASP by 0.05 eV (root mean square; 4% of their mean), and the oxide ion's by 9%. Against the RPA at the same structures, 131 barriers of F, Cl, N₂ and the oxide ion differed by 8% in r²SCAN, 4% in HSE06, 5% in DD-PBE0 and 14% in HISS (root mean squares, over their mean of 1.3 eV). These defects' prefactors weren't tested, and nor was the harmonic approximation."}, "lab_check": {"hops": "We know of no measured barrier or rate that is surely this defect's, so these values are unchecked."}, "density_g/cm³": 5.27, "sites": "7 in 7 cells, each an O that was chosen at random, apart from its cell's others", "of_which_are_in_a_lower_form_of_their_cell,_to_which_the_defect_led,_and_needn't_be_typical": 1, "sites_at_which_a_hop_was_found,_by_charge": {"+1": 7}, "the barrier of the lowest hop found at charge +1 (Cl moves to another place), in eV": {"sites": 7, "mean": {"r²SCAN": 1.72, "HSE06": 1.78, "DD-PBE0": 1.78, "HISS": 1.82, "HSE06, relaxed": 1.78}, "standard_deviation": {"r²SCAN": 0.87, "HSE06": 0.88, "DD-PBE0": 0.88, "HISS": 0.89, "HSE06, relaxed": 0.88}, "least": {"r²SCAN": 0.5, "HSE06": 0.56, "DD-PBE0": 0.54, "HISS": 0.48, "HSE06, relaxed": 0.56}, "most": {"r²SCAN": 2.74, "HSE06": 2.88, "DD-PBE0": 2.86, "HISS": 2.87, "HSE06, relaxed": 2.88}}, "log10 of the rate per second of the lowest hop found at charge +1 (Cl moves to another place), at 100 °C": {"sites": 6, "mean": {"r²SCAN": -11.6, "HSE06": -12.5, "DD-PBE0": -12.6, "HISS": -13.2, "HSE06, relaxed": -12.5}, "standard_deviation": {"r²SCAN": 13.0, "HSE06": 13.2, "DD-PBE0": 13.1, "HISS": 13.2, "HSE06, relaxed": 13.2}}, "log10 of the rate per second of the lowest hop found at charge +1 (Cl moves to another place), at 250 °C": {"sites": 6, "mean": {"r²SCAN": -4.6, "HSE06": -5.2, "DD-PBE0": -5.3, "HISS": -5.7, "HSE06, relaxed": -5.2}, "standard_deviation": {"r²SCAN": 9.4, "HSE06": 9.6, "DD-PBE0": 9.5, "HISS": 9.5, "HSE06, relaxed": 9.6}}, "log10 of the rate per second of the lowest hop found at charge +1 (Cl moves to another place), at 400 °C": {"sites": 6, "mean": {"r²SCAN": -0.7, "HSE06": -1.2, "DD-PBE0": -1.3, "HISS": -1.6, "HSE06, relaxed": -1.2}, "standard_deviation": {"r²SCAN": 7.5, "HSE06": 7.6, "DD-PBE0": 7.5, "HISS": 7.5, "HSE06, relaxed": 7.6}}}